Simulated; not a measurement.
{"formula": "VFeCoIr", "space_group": "Pmmm", "property": "electric field gradients and quadrupole couplings", "method": {"name": "r²SCAN", "program": "dft", "known_error": "These runs use the DFT code's usual PAW data, as the ground state did."}, "notes": ["The gradients are for atoms at rest. Vzz is the tensor's principal value of largest size. A coupling is the size of eQVzz/h, for the isotope's tabulated quadrupole moment Q (Stone, IAEA, INDC(NDS)-0833, 2021).", "Spin–orbit coupling is left out, which can move the gradients at and beside Ir. In our tests it moved some heavy elements' by next to nothing, and Bi's in Bi₂Se₃ by over half.", "The gradients are those of the magnetic state, whose order, uneven filling of the orbitals or slight distortion can give a site a gradient or an asymmetry that the structure's symmetry forbids. Where it makes a site's atoms differ, the largest is given. An NQR line leaves out the hyperfine field of that order, which would split it.", "The remaining notes are on the crystal's structure and ground state.", "r²SCAN puts the magnetic metals Cr, Fe and Co too low in energy beside many of their compounds, so one that has been made can seem unstable, most of all where that element is among its competing phases.", "r²SCAN can give a metal moments that are too large, or that the real one lacks, and can choose the wrong order."], "caution": "Some of these results are doubtful; see the notes after them.", "structure": {"cell": {"a": 3.622, "b": 3.681, "c": 3.749}, "sites": [["V", "1a", 0, 0, 0], ["Fe", "1g", 0, 0.5, 0.5], ["Co", "1d", 0.5, 0, 0.5], ["Ir", "1f", 0.5, 0.5, 0]], "relaxed_in": "r²SCAN", "starting_structure": "a calculated one from the Alexandria database"}, "values": {"sites": {"V": {"Vzz_1e21_V_per_m2": -1.37, "asymmetry": 0.54, "isotope": "51V", "quadrupole_coupling_size_MHz": 1.72, "highest_NQR_line_MHz": 0.357}, "Fe": {"Vzz_1e21_V_per_m2": -1.76, "asymmetry": 0.45}, "Co": {"Vzz_1e21_V_per_m2": 2.64, "asymmetry": 0.31, "isotope": "59Co", "quadrupole_coupling_size_MHz": 26.8, "highest_NQR_line_MHz": 5.69}, "Ir": {"Vzz_1e21_V_per_m2": -11.0, "asymmetry": 0.04, "Vzz_axis": "along c", "isotope": "191Ir", "quadrupole_coupling_size_MHz": 216, "highest_NQR_line_MHz": 108}}}, "ground_state": {"method": "r²SCAN", "program": "dft", "energy_above_hull_meV_per_atom": 165, "magnetic_order": "ferrimagnetic"}, "notes_on_the_results": {"notes": ["By Löwdin's projections in the DFT code, Ir's d orbitals hold 8.09 electrons, and dxy + dx²−y² − (dxz + dyz)/2 − dz² is −0.03, with z along the axis of Vzz. These counts move charge from anions to cations, so they compare only between sites with like neighbours, and to about 0.03 electron. A positive imbalance makes Vzz more positive, but uneven p orbitals, which aren't counted, often outweigh it.", "The gradient at Ir is less sure than the known error says.", "At V, Fe and Co, a coarser mesh of k-points may change the gradient by up to a quarter, or by 0.04 × 10²¹ V/m² where it is small."]}, "run_times": {"this_property": ["r²SCAN single point with electric field gradients (4 atoms, 19,404 k-points, spin-polarised): 97 s on 16 vCPUs (Intel Xeon).", "r²SCAN single point with electric field gradients on a coarser k-mesh as a check (4 atoms, 7,680 k-points, spin-polarised): 47 s on 16 vCPUs (Intel Xeon).", "r²SCAN single point (4 atoms, 4,056 k-points, spin-polarised): 57 s on 16 vCPUs (AMD EPYC).", "Together these used 54 vCPU-minutes."]}}